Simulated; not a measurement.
{"film": "amorphous sp²-bonded BN", "guest": "Rb", "method": "Plane-wave PAW DFT in our DFT code, at Γ, in fixed periodic cells with one added atom of the guest. Many starts were proposed by a learned potential, and r²SCAN found every structure here, with a cutoff of 330 eV, coarse grids and a held total spin. Energies are single points at those structures, with a free spin and the program's search for lower electronic states, in r²SCAN, r²SCAN+rVV10 and PBEsol at 570 eV, and in HSE06 and DD-PBE0 at 510 eV. (The cutoffs are smooth, and the program's warnings quote their upper ends, 10% higher.) Another method may prefer another site, spin or path than r²SCAN's. DD-PBE0 is PBE0 with 1/ε∞ of exact exchange, here 0.27. A full shell with a wide gap was tested for a magnetic state only in r²SCAN. There is no spin–orbit coupling, and no thermal or zero-point term. A cell's highest filled and lowest empty Kohn–Sham levels are given where they lie at the guest, shifted for its images, which can put them outside the gap.", "cells": "The film is modelled by 5 periodic cells, with no surface, which were chosen from 12 for a low energy and a wide gap. Each was built from chosen groups, with no dangling bond, by Wooten, Winer and Weaire's bond switching on our own rough springs, at a chosen 2.1 g/cm³, so its chemistry is assumed, and a deposited film has more defects. The learned potential PET-MAD-S 1.6 then relaxed each, with or without a brief anneal, and kept whichever of 20 or more local disturbances lowered it, and r²SCAN+rVV10 relaxed it to zero stress. This record uses 3 of them.", "check_against_measurements": "We found no measured energy of solution or charge level to check these against. Ten ions' bonds in silica, two silicate glasses and As₂Se₃ were a mean of 3.7% from those in X-ray absorption, and mostly too long, which missed our mark of 3%. The measured ions have compensating charges nearby, which these lack, and six are in a glass of another composition.", "known_errors": "Cells scatter by a median 0.14 eV, and in 10 trials another seed's first search moved the stablest energy by a mean of 0.15 eV (each about 6% of a typical one), and at worst by 0.65 eV. In cells four times as large, 9 energies at charge +1 moved by a mean of 0.02 eV (about 1%), 16 at +2 by 0.10 eV (2%), and 10 at higher charges by 0.25 eV (5%), and at worst by 0.53 eV. About a tenth of charged sites have a potential that is centred away from the guest, and can be further off. VASP's r²SCAN, at the same structures, differed from 21 energies of solution by a mean of 0.04 eV (1.5%). A search twice as hard found a site over 0.1 eV lower for 16 of 81 charges, and ended that much higher for 3. Real films have rarer and deeper sites, and other defects, than a few small cells do, and their density may differ.", "film_alone": {"atoms_in_a_cell": {"B": 66, "N": 66}, "density_g_per_cm3": 2.14, "r²SCAN_permittivity_at_Γ_as_a_median_of_three_cells": {"static": 5.74, "optical": 3.69}, "gap_at_Γ_eV": {"r²SCAN": 2.53, "r²SCAN+rVV10": 2.5, "PBEsol": 1.99, "HSE06": 3.39, "DD-PBE0": 4.33}, "flaws_summed_over_these_cells": {"B with 4 bonds": 2}}, "definitions": "An energy of solution is that of moving one atom from its own crystal (bcc Rb, relaxed in each semilocal method on a dense mesh), or from the vacuum, to the lowest site found in a cell. Any electrons go to or from the middle of that method's gap. A real contact sets another Fermi level, and each eV higher adds the charge × 1 eV, so a negative energy needn't mean that the metal dissolves. A charge is the whole cell's, and needn't be the guest's oxidation state. Its images are corrected by Kumagai and Oba's scheme. Charges from 0 to +1 were tried. A learned potential relaxed over 100 starts in a cell, in its voids and its bonds, and at each charge r²SCAN relaxed the lowest few and some others. The guest replaces no atom, so a slow reaction with the film could end lower. A charge has values only if r²SCAN leaves no loose electron, hole or spin in the film in at least half of the cells, though the film's own bonds may take up or give a pair of electrons. A level under 0 or over the gap lies in a band. Two of the film's atoms count as bonded up to 0.33 Å over their covalent radii's sum, unless both are Si, Ge, B or P and they share two or more N, O or C neighbours. A bond is listed as broken or made only if their distance also changes by over 0.5 Å, and a metal's contacts with metals, Si or Ge aren't listed.", "stablest_charge_at_mid-gap": {"r²SCAN": "+1", "r²SCAN+rVV10": "+1", "PBEsol": "+1", "HSE06": "+1", "DD-PBE0": "+1"}, "its_mean_energy_of_solution_eV": {"from_its_crystal": {"r²SCAN": -1.92, "r²SCAN+rVV10": -2.22, "PBEsol": -1.8}, "from_the_free_atom": {"r²SCAN": -2.67, "r²SCAN+rVV10": -3.05, "PBEsol": -2.63, "HSE06": -2.55, "DD-PBE0": -2.6}}, "references'_moments_μB": {"the_free_atom": 1.0}, "methods_agree_on": {"the_sign_from_its_crystal": true, "the_sign_from_the_free_atom": true}, "by_charge": {"+1": {"mean_from_its_crystal_eV": {"r²SCAN": -1.92, "r²SCAN+rVV10": -2.22, "PBEsol": -1.8}, "mean_from_the_free_atom_eV": {"r²SCAN": -2.67, "r²SCAN+rVV10": -3.05, "PBEsol": -2.63, "HSE06": -2.55, "DD-PBE0": -2.6}, "r²SCAN_lowest_sites": {"cell 1": {"charge_correction_in_that_eV": 0.4, "film's_bonds_changed": {"broken": {"B–N": 2}, "made": {"B–N": 2}}, "neighbours_Å": "N 3.04, N 3.11, B 3.15, N 3.21, N 3.32, N 3.38, N 3.48, N 3.48", "guest's_Bader_charge_e": 0.88, "cell's_moment_μB": 0, "atoms_within_3.6_Å_of_the_guest_xyz": "N 1.85 0.91 -2.24; N -0.63 2.57 1.64; B -2.27 0.23 2.18; N 1.75 -1.63 -2.15; B 2.87 0.95 -1.23; N 0.73 3.22 -0.31; N -1.18 0.58 3.07; N -2.75 1.32 1.35; B 2.77 -1.49 -1.11; N -3.35 -0.36 -0.25; N -2.28 -1.79 -1.92; B -2.01 2.55 1.26; N -0.34 2.40 -2.50; B -3.32 1.04 0.06; B -3.17 -1.46 0.69"}, "cell 2": {"charge_correction_in_that_eV": 0.31, "film's_bonds_changed": {"broken": {"B–N": 4}, "made": {"B–N": 5}}, "neighbours_Å": "N 2.77, N 2.89, B 2.96, N 3.20, B 3.27, N 3.28, B 3.46", "guest's_Bader_charge_e": 0.84, "cell's_moment_μB": 0, "highest_filled_level": {"over_the_film's_valence_edge_eV": -0.43, "share_on_the_guest": 0.01}, "atoms_within_3.6_Å_of_the_guest_xyz": "N -0.73 -2.64 0.44; N 0.74 -0.75 -2.69; B -1.73 1.33 2.00; N -0.80 0.79 2.93; B 0.08 0.48 -3.11; N 1.62 -2.76 -0.09; N -1.35 0.61 -2.88; N -2.80 0.38 1.63; B 1.81 2.03 1.82; N -1.47 2.60 1.36; N 1.04 2.95 0.99; B -0.11 -1.95 -2.65; B 0.49 -3.19 0.76; B 2.19 -0.76 -2.42; B -2.59 -1.03 2.02; B 3.40 0.26 0.59; B -2.15 -0.59 -2.67; N 2.98 1.47 1.14; N 3.14 -1.07 1.18; B -2.04 2.93 0.08; B 1.69 -2.79 -1.49"}, "cell 3": {"from_its_crystal_eV": -2.09, "charge_correction_in_that_eV": 0.39, "film's_bonds_changed": "none", "neighbours_Å": "N 2.92, N 2.97, N 3.01, B 3.03, N 3.11, N 3.13, N 3.16, B 3.19, N 3.45", "guest's_Bader_charge_e": 0.86, "cell's_moment_μB": 0}}}}, "charges_with_no_value": {"0": "In r²SCAN an electron lies in the film, away from the guest, in most or all of the cells."}, "doubts": ["Some of these results are doubtful; see the notes after them."], "notes_on_the_results": {"doubts": ["At charge +1 in cell 1, a site that was lower only by the film's own settling was passed over.", "At charge +1 in cell 2, the film ends 3.19 eV lower in r²SCAN once the guest is taken out again, and that gain isn't counted."]}, "run_times": ["the guest's starting places, by geometry alone, 3 runs: 12 to 18 s each on 4 vCPUs (AMD EPYC 9755).", "relaxations with a learned potential, and not DFT, 12 runs (133 atoms): 8 to 54 s each on one shared H100.", "relaxations at each charge, in r²SCAN at the searches' cutoff, in our DFT code, 3 runs (133 atoms): 47 to 85 s each on one H100.", "single points in r²SCAN, then r²SCAN+rVV10, then PBEsol, with the search for lower states, in our DFT code, 6 runs (132 to 133 atoms): 33 to 113 s each on 8 vCPUs (AMD EPYC, AMD EPYC 9755).", "single points in HSE06, then DD-PBE0, with the search for lower states, in our DFT code, 3 runs (132 atoms): 12 to 15 s each on one H200.", "relaxations at each charge, in r²SCAN at the searches' cutoff, in our DFT code, 2 runs: 1 to 2 s each on 4 vCPUs (AMD EPYC 9755).", "relaxations of the film with the guest taken out, in r²SCAN at the searches' cutoff, in our DFT code, 5 runs (132 atoms): 76 to 104 s each on 4 vCPUs (AMD EPYC 9755).", "single points in r²SCAN, with the search for lower states, in our DFT code, 4 runs (132 atoms): 34 to 57 s each on 8 vCPUs (AMD EPYC 9755).", "single points in HSE06, then DD-PBE0, with the search for lower states, in our DFT code, 3 runs (133 atoms): 13 to 20 s each on one H100.", "the free atom in r²SCAN, in our DFT code (1 atoms): 24 s on 8 vCPUs (AMD EPYC).", "the free atom in r²SCAN+rVV10, in our DFT code (1 atoms): 31 s on 8 vCPUs (AMD EPYC).", "the free atom in PBEsol, in our DFT code (1 atoms): 10 s on 8 vCPUs (AMD EPYC).", "the free atom in HSE06, in our DFT code (1 atoms): 27 s on 8 vCPUs (AMD EPYC).", "the free atom in DD-PBE0, in our DFT code (1 atoms): 44 s on 8 vCPUs (AMD EPYC 9755).", "the guest's own crystal, relaxed in r²SCAN, in our DFT code (1 atoms): 12 s on 8 vCPUs (AMD EPYC).", "the guest's own crystal, relaxed in r²SCAN+rVV10, in our DFT code (1 atoms): 15 s on 8 vCPUs (AMD EPYC).", "the guest's own crystal, relaxed in PBEsol, in our DFT code (1 atoms): 9 s on 8 vCPUs (AMD EPYC)."]}